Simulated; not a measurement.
{"formula": "SbI3", "space_group": "R-3", "property": "relaxed structure and ground state", "method": {"name": "optB88-vdW", "program": "VASP 6.6.1", "in_general": "The crystal is relaxed with density functional theory in VASP, a plane-wave PAW code, using optB88-vdW, a nonlocal van der Waals functional, with spin. DFT starts from a learned potential's guess (PET-MAD or PET-OMat) where that lies near the starting structure, and from the starting structure too where the guess goes far. A few collinear magnetic orders are tried wherever a moment survives, and the relaxation keeps the starting symmetry unless such an order lowers it. All this is at 0 K, for perfectly ordered crystals, without zero-point energy, spin–orbit coupling or a Hubbard U. VASP gives the energies, forces and stresses, and our own optimiser moves the atoms and the cell, with the stress corrected for the finite cutoff.", "caveats": ["Spin–orbit coupling, which is left out, may narrow this gap. In our tests on 207 iodides, pooled over methods from PBE and r²SCAN to hybrids and G₀W₀, it took 0.2 eV off the gap in the median, and up to 0.5."]}, "values": {"volume_Å3_per_atom": 41.79, "density_g_per_cm3": 4.99, "formation_energy_eV_per_atom": -0.338, "band_gap_eV": 1.97, "least_direct_gap_eV": 1.98, "magnetic_order": "none"}, "structure": {"cell": {"a": 7.479, "c": 20.706}, "sites": [["Sb", "6c", 0, 0, 0.1677], ["I", "18f", 0.0031, 0.336, 0.9199]], "relaxed_in": "optB88-vdW", "starting_structure": "a measured one from the Crystallography Open Database", "before_relaxation": {"space_group": "R-3", "cell": {"a": 7.48, "c": 20.9}, "sites": [["Sb", "6c", 0, 0, 0.182], ["I", "18f", 0.002, 0.3415, 0.9195]]}}, "measured": ["Measured at an unlisted temperature: a = 7.480 Å and c = 20.900 Å (Zeitschrift für Kristallographie 123, 67, 1966; COD 8104286). The relaxed volume is 0.9% smaller. In the measured cell, the relaxed fractional coordinates put every atom within 0.30 Å of its measured place."], "notes_on_the_results": {"notes": ["Relaxed SbI₃: space group R-3, 8 atoms in the primitive cell, 41.79 Å³ per atom, 4.99 g/cm³", "Neighbours: Sb has 6 I (3 at 3.04 and 3 at 3.09 Å) [SbI₆ octahedron]. I has 2 Sb at 3.04 and 3.09 Å (90° apart).", "The strongest bonds, judged by their lengths, form layers, and the shortest contact between those is I–I at 4.14 Å.", "DFT ends in this structure both from the starting structure and from a learned potential's guess.", "Formation energy: −0.338 eV per atom, from rhombohedral Sb (space group R-3m) and solid I₂ (space group Cmce).", "Magnetism: no moments survive from a start with parallel spins.", "Band gap (optB88-vdW): 1.97 eV, indirect, from a point near k = (0.09, 0.08, 0.93) to a point near k = (0, 0, 1). At their nearest, the two edges' k-points lie 0.15 Å⁻¹ apart. The least direct gap is 1.98 eV, at a point near k = (0, 0, 1). Spin–orbit coupling, which is left out, may narrow this gap. In our tests on 207 iodides, pooled over methods from PBE and r²SCAN to hybrids and G₀W₀, it took 0.2 eV off the gap in the median, and up to 0.5. Here k is in the reciprocal axes of the conventional cell."]}, "run_times": {"this_calculation": ["VASP, optB88-vdW single point, 2 runs (8 atoms, 16 k-points, spin-polarised, light settings): 30 to 33 s each on 16 vCPUs.", "The learned potential PET-OMat, finite-difference Hessian to precondition DFT's relaxation, 3 runs (8 atoms): 13 to 14 s each on 4 vCPUs (AMD EPYC), summing to 40 s.", "VASP, optB88-vdW relaxation, 3 runs (8 atoms): from 94 s to 6.9 min (both of those: 16 k-points, 6 steps) on 16 vCPUs, summing to 12 min.", "VASP, optB88-vdW single point with band energies (8 atoms, 3×3×3 k-mesh, bands at 127 k-points): 2.8 min on 16 vCPUs (Intel Xeon).", "Together these used 4.1 vCPU-hours."]}}